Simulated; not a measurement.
{"formula": "KLaGeSe4", "space_group": "P2_1", "property": "piezoelectric response", "method": {"name": "r²SCAN+rVV10, from the Berry phases and stresses of strained cells, the Born charges and the vibrations at Γ, at 0 K, with the response to a field in r²SCAN", "program": "dft", "known_error": "In our tests of r²SCAN on three crystals like wurtzite, d₃₃ was 2 to 20% from the measured one, and a soft crystal's coefficients, or those whose electrons' and atoms' parts largely cancel, can be much further off."}, "notes": ["The coefficients are the independent ones of one domain, in Voigt's notation, with x along a and y in the plane of a and b. e is for a held strain, and d for a free crystal. Both change sign in the inverted crystal.", "The remaining notes are on the crystal's structure and ground state.", "The gap in r²SCAN+rVV10 is typically 20 to 30% too narrow, by our tests."], "values": {"largest_longitudinal_e_C_per_m2": 0.57, "largest_longitudinal_d_pC_per_N": 12.2, "largest_shear_d_pC_per_N": 14.9, "size_of_hydrostatic_d_pC_per_N": 7.1, "largest_longitudinal_g_mV_m_per_N": 100, "largest_thickness_coupling_k2_percent": 5.3, "largest_shear_thickness_coupling_k2_percent": 2.6, "largest_clamped_film_e31f_C_per_m2": 0.21, "largest_harvesting_figure_GPa": 0.55, "e_C_per_m2": {"e14": 0.01, "e16": -0.01, "e21": 0.14, "e22": 0.57, "e23": -0.08, "e25": 0.0, "e34": -0.03, "e36": 0.04}, "d_pC_per_N": {"d14": 0.6, "d16": -1.1, "d21": 0.9, "d22": 12.2, "d23": -6.1, "d25": 0.6, "d34": -3.2, "d36": 3.0}, "elastic_constants_GPa": {"C11": 56.0, "C12": 14.0, "C13": 12.7, "C22": 50.1, "C23": 10.1, "C33": 35.1, "C44": 9.9, "C55": 13.5, "C66": 12.7, "C15": -8.3, "C25": 0.9, "C35": 2.1, "C46": 0.0}}, "structure": {"cell": {"a": 6.903, "b": 7.039, "c": 8.914, "beta": 107.88}, "sites": [["K", "2a", 0.2432, 0, 0.4375], ["La", "2a", 0.2673, 0.0075, 0.9447], ["Ge", "2a", 0.2837, 0.4773, 0.1867], ["Se", "2a", 0.0844, 0.4312, 0.9218], ["Se", "2a", 0.0863, 0.4733, 0.3558], ["Se", "2a", 0.4707, 0.7332, 0.7632], ["Se", "2a", 0.4889, 0.7506, 0.2236]], "relaxed_in": "r²SCAN+rVV10", "starting_structure": "a calculated one from the Materials Project"}, "ground_state": {"method": "r²SCAN+rVV10", "program": "dft", "energy_above_hull_meV_per_atom": 0, "magnetic_order": "none"}, "notes_on_the_results": {"notes": ["The longitudinal e is largest in size along b, at +0.57 C/m². Of that, −0.14 comes from the electrons with the atoms held, and +0.71 from the atoms' shifts.", "A plate's most nearly longitudinal thickness vibration has a coupling k² of up to 5.3%, with the plate's normal along b. Along it, the static permittivity with the cell held is 12.9, and the stiffness against stretching is 50 GPa. A shear thickness vibration's k² is up to 2.6%, with the normal along (x, y, z) = (−0.11, 0.72, 0.68). Its motion is along (x, y, z) = (−0.11, −0.52, 0.85), with an e of 0.19 C/m² in size and a stiffness at zero field of 15.3 GPa. The static permittivity along that normal is 10.2.", "In a film that its substrate holds in the plane, the transverse coefficient e₃₁,f, which is the charge on its faces for a stretch in the plane, is up to 0.21 C/m² in size, with the film's normal along (x, y, z) = (−0.48, −0.48, 0.74). With that normal, e₃₁,f is −0.21 C/m² for a stretch along (x, y, z) = (−0.44, 0.86, 0.27), against −0.03 for one across that. Of the −0.21, +0.09 comes from the electrons with the atoms held, and −0.30 from the atoms' shifts. The harvesting figure e₃₁,f²/ε is up to 0.55 GPa, with the normal along (x, y, z) = (−0.28, 0.40, 0.87), where e₃₁,f is 0.20 C/m² in size and the film's relative permittivity is 8.4.", "In size, the largest longitudinal d is 12.2 pC/N, along b. The largest voltage coefficient g of a plate with electrodes on its faces, which is d over the free crystal's permittivity, both along its normal, is 100 mV m/N, along b. The largest shear coefficient of any cut is 14.9 pC/N in size, with the field along (x, y, z) = (0.00, 0.83, 0.56), and the shear in a plane that contains the field. The hydrostatic coefficient, which is the polarisation that an equal pressure on all sides gives, is 7.1 pC/N in size. For a field along the polar axis, in whichever sense gives the larger result, the least of the three principal strain coefficients is −6.1 pC/N."]}, "run_times": {"this_property": ["r²SCAN+rVV10 finite-difference Γ-point phonons with their ground state (14 atoms, 36 k-points): 3.6 min on 16 vCPUs (AMD EPYC).", "r²SCAN DFPT permittivity and Born charges with their ground state (14 atoms, 36 k-points, 100-point k-mesh for the density and further k-points of its own for the field's response): 5.6 min on 16 vCPUs (Intel Xeon).", "r²SCAN+rVV10 single point with Berry-phase polarisation, 5 runs (14 atoms, 48 k-points): 85 to 89 s each on 4 vCPUs (Intel Xeon), summing to 7.3 min.", "r²SCAN+rVV10 single point with Berry-phase polarisation, 4 runs (14 atoms, 48 k-points): 11 to 26 s each on 16 vCPUs, summing to 64 s.", "Together these used 3.2 vCPU-hours."]}}